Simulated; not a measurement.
{"formula": "Sc4Hf3ZrN8", "space_group": "R-3m", "property": "electric field gradients and quadrupole couplings", "method": {"name": "r²SCAN", "program": "dft", "known_error": "In our tests on 74 crystals, 83 quadrupole couplings of various elements lay typically 10% from the measured ones, and within 25% four times in five, though small ones can be far off."}, "notes": ["The gradients are for atoms at rest. Vzz is the tensor's principal value of largest size. A coupling is the size of eQVzz/h, for the isotope's tabulated quadrupole moment Q (Stone, IAEA, INDC(NDS)-0833, 2021). A site's number counts its element's sites in the structure's order.", "Spin–orbit coupling is left out, which can move the gradients at and beside Hf. In our tests it moved some heavy elements' by next to nothing, and Bi's in Bi₂Se₃ by over half."], "caution": "Some of these results are doubtful; see the notes after them.", "values": {"sites": {"Sc1": {"Vzz_1e21_V_per_m2": 0.01}, "Sc2": {"Vzz_1e21_V_per_m2": -0.17, "asymmetry": 0.11, "Vzz_axis": "at right angles to c", "isotope": "45Sc", "quadrupole_coupling_size_MHz": 0.886, "highest_NQR_line_MHz": 0.19}, "Hf": {"Vzz_1e21_V_per_m2": -1.1, "asymmetry": 0.3, "isotope": "177Hf", "quadrupole_coupling_size_MHz": 89.9, "highest_NQR_line_MHz": 19.1}, "Zr": {"Vzz_1e21_V_per_m2": 0.23, "asymmetry": 0.0, "isotope": "91Zr", "quadrupole_coupling_size_MHz": 0.96, "highest_NQR_line_MHz": 0.288}, "N1": {"Vzz_1e21_V_per_m2": -0.02}, "N2": {"Vzz_1e21_V_per_m2": -0.27, "asymmetry": 0.12, "isotope": "14N", "quadrupole_coupling_size_MHz": 0.131, "highest_NQR_line_MHz": 0.103}}}, "structure": {"cell": {"a": 6.388, "c": 15.654}, "sites": [["Sc", "3a", 0, 0, 0], ["Sc", "9e", 0.5, 0, 0], ["Hf", "9d", 0.5, 0, 0.5], ["Zr", "3b", 0, 0, 0.5], ["N", "6c", 0, 0, 0.2483], ["N", "18h", 0.1651, 0.8349, 0.0844]], "relaxed_in": "r²SCAN", "starting_structure": "a calculated one from the Alexandria database"}, "ground_state": {"method": "r²SCAN", "program": "dft", "energy_above_hull_meV_per_atom": 9, "magnetic_order": "none"}, "notes_on_the_results": {"notes": ["At Sc2, a coarser mesh of k-points changes the gradient by 6%.", "At Hf, Zr, N1 and N2, a coarser mesh of k-points may change the gradient by up to a quarter, or by 0.04 × 10²¹ V/m² where it is small.", "At Sc1 the asymmetry comes out as 0.00, with Vzz along c, and 45Sc's coupling and highest NQR line as 0.068 and 0.015 MHz. Only Vzz is given as a value, and it shows only that the gradient is near zero, since in a metal so small a one may be mostly the k-mesh's noise.", "At N1 the asymmetry comes out as 0.00, and 14N's coupling and highest NQR line as 0.0088 and 0.0066 MHz. Only Vzz is given as a value, and it shows only that the gradient is near zero, since in a metal so small a one may be mostly the k-mesh's noise."]}, "run_times": {"this_property": ["r²SCAN single point with electric field gradients, 2 runs (16 atoms): 9 s (8×8×8 k-mesh) and 14 s (1,024 k-points) on 16 vCPUs (AMD EPYC)."]}}